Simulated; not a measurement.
{"series": "Rh(cyclo[CH2CH2CHCHCH2CHCHCH])(EtCp)* → Rh(EtCp)* + cyclo[CH2CH2CHCHCH2CHCHCH]* (EtCp is ethylcyclopentadienyl, C7H9), on the clean faces of conductors", "what_changes": "the face", "about": "These values are gathered from the members' own records, and the series may have further members that aren't given here. A pair of members is compared in the methods that have both. The methods disagree on it if two put it in opposite orders, each by more than any stated margin, and it's otherwise too close to tell if one is within that margin. Signs are counted likewise. A percentage is null where the mean size is within the margin. Agreement between methods doesn't show that they're right.", "quantities": [{"quantity": "the reaction's energy, in eV", "methods_and_checks": ["Plane-wave PAW DFT. rev-vdW-DF2 made the structures and vibrations, from starts that learned potentials proposed, and r²SCAN+rVV10, optB88-vdW and RPBE are single points on those structures. optB88-vdW is close kin to rev-vdW-DF2, so their agreement shows little, and RPBE has no dispersion, so it binds large fragments too weakly. A star marks what is adsorbed. Each fragment is alone in its cell on a clean face, where a film that grows is crowded and rough. Energies are electronic, with no zero-point energy unless they say so. Against 9 binding energies of H, O and small molecules on Ru, Rh and Ir, derived from measurements, the mean absolute error was 0.33 eV (29% of the mean size) in rev-vdW-DF2, 0.49 (43%) in r²SCAN+rVV10, 0.33 (29%) in optB88-vdW and 0.29 (25%) in RPBE. In rev-vdW-DF2, all of them were too strong. RPBE's error is mostly that of NH₃ and two alkanes, which it binds too weakly or not at all. In rev-vdW-DF2, 7 differences between them of over 0.2 eV (0.61 on average) were 25% off, and 100% had the right sign. So rev-vdW-DF2 missed our pass mark (0.2 eV and 25%, with differences under 50% off and 85% right in sign). Trends between faces are barely tested. No measured case had a halogen, a precursor or a large ligand, or was on Mo or a compound. In all 26 whole reactions that were checked against tabulated enthalpies (of metal halides, carbonyls and RuO₄), all four methods put the way from the gaseous precursor to the film too far uphill, by a mean 1.6 to 1.9 eV a molecule (47% to 57% of the mean size). Their spread doesn't show this error, and how it's shared among the steps is unknown."], "members": [{"member": "Rh(100)", "note": "Rh(cyclo[CH2CH2CHCHCH2CHCHCH])(EtCp)* is 0.14 eV higher in rev-vdW-DF2 in the lowest pose found with no bond past the usual limit.", "rev-vdW-DF2": -0.46, "r²SCAN+rVV10": -0.43, "optB88-vdW": -0.64, "RPBE": -0.96}, {"member": "Rh(111)", "note": "Rh(cyclo[CH2CH2CHCHCH2CHCHCH])(EtCp)* has a ring that lies on the slab, and holds its Rh by only one carbon, so it's well on the way to splitting.", "rev-vdW-DF2": -0.22, "r²SCAN+rVV10": -0.23, "optB88-vdW": -0.27, "RPBE": -0.81}, {"member": "Rh(211)", "note": "Rh(cyclo[CH2CH2CHCHCH2CHCHCH])(EtCp)* has a ring that lies on the slab, and holds its Rh by only one carbon, so it's well on the way to splitting. Rh(EtCp)* has a ring that lies on the slab, and holds its Rh by only one carbon, so it's well on the way to splitting.", "rev-vdW-DF2": -0.98, "r²SCAN+rVV10": -1.05, "optB88-vdW": -1.0, "RPBE": -1.53}], "agreement": {"margin": 0.05, "all methods but RPBE": {"on_each_member's_sign": {"agree": 3, "disagree": 0}, "on_each_pair's_order": {"agree": 3, "disagree": 0}}, "all methods": {"on_each_member's_sign": {"agree": 3, "disagree": 0}, "on_each_pair's_order": {"agree": 3, "disagree": 0}}, "r²SCAN+rVV10 against rev-vdW-DF2": {"on_each_member's_sign": {"agree": 3, "disagree": 0}, "on_each_pair's_order": {"agree": 3, "disagree": 0}, "mean_difference": -0.0167, "mean_absolute_difference_as_percent_of_the_mean_size": 6.6, "mean_absolute_difference_in_changes_between_members_as_percent_of_their_mean_size": 13.2}, "optB88-vdW against rev-vdW-DF2": {"on_each_member's_sign": {"agree": 3, "disagree": 0}, "on_each_pair's_order": {"agree": 3, "disagree": 0}, "mean_difference": -0.0833, "mean_absolute_difference_as_percent_of_the_mean_size": 15.1, "mean_absolute_difference_in_changes_between_members_as_percent_of_their_mean_size": 21.1}, "RPBE against rev-vdW-DF2": {"on_each_member's_sign": {"agree": 3, "disagree": 0}, "on_each_pair's_order": {"agree": 3, "disagree": 0}, "mean_difference": -0.547, "mean_absolute_difference_as_percent_of_the_mean_size": 98.8, "mean_absolute_difference_in_changes_between_members_as_percent_of_their_mean_size": 11.8}}}, {"quantity": "the barrier, as the rise from the reactants to the highest of them, the top and the products, in eV", "methods_and_checks": ["Plane-wave PAW DFT. rev-vdW-DF2 made the structures and vibrations, from starts that learned potentials proposed, and r²SCAN+rVV10, optB88-vdW and RPBE are single points on those structures. optB88-vdW is close kin to rev-vdW-DF2, so their agreement shows little, and RPBE has no dispersion, so it binds large fragments too weakly. A star marks what is adsorbed. Each fragment is alone in its cell on a clean face, where a film that grows is crowded and rough. Energies are electronic, with no zero-point energy unless they say so. Against 15 barriers of small molecules on Ru, Rh, Ir and NiAl, derived from measurements (three are those of functionals that match molecular beams, one of them RPBE), the mean absolute error was 0.41 eV (46% of the mean size) in rev-vdW-DF2, 0.50 (55%) in r²SCAN+rVV10, 0.35 (39%) in optB88-vdW and 0.16 (18%) in RPBE. On average rev-vdW-DF2 put the 7 from the gas 0.56 eV (77%) too low, the 5 splittings on the surface 0.29 eV (31%) too low and the 3 recombinations 0.28 eV (22%) too high. In rev-vdW-DF2, 29 differences between them of over 0.2 eV (0.87 on average) were 58% off, and 86% had the right sign. So rev-vdW-DF2 missed our pass mark (0.2 eV and 25%, with differences under 50% off and 85% right in sign). RPBE met it. Trends between faces are barely tested. No measured case had a halogen, a precursor or a large ligand, or was on Mo or a silicide. In all 26 whole reactions that were checked against tabulated enthalpies (of metal halides, carbonyls and RuO₄), all four methods put the way from the gaseous precursor to the film too far uphill, by a mean 1.6 to 1.9 eV a molecule (47% to 57% of the mean size). Their spread doesn't show this error, and how it's shared among the steps is unknown."], "members": [{"member": "Rh(100)", "note": "The saddle's mode hardly changes the reacting Rh–C distance, so it's mainly another motion, such as a turn, a slide or an approach to the slab. Rh(cyclo[CH2CH2CHCHCH2CHCHCH])(EtCp)* is 0.14 eV higher in rev-vdW-DF2 in the lowest pose found with no bond past the usual limit. ", "rev-vdW-DF2": 0.61, "r²SCAN+rVV10": 0.5, "optB88-vdW": 0.56, "RPBE": 1.07}, {"member": "Rh(111)", "note": "Rh(cyclo[CH2CH2CHCHCH2CHCHCH])(EtCp)* has a ring that lies on the slab, and holds its Rh by only one carbon, so it's well on the way to splitting.", "rev-vdW-DF2": 1.01, "r²SCAN+rVV10": 1.03, "optB88-vdW": 1.03, "RPBE": 1.19}, {"member": "Rh(211)", "note": "Rh(cyclo[CH2CH2CHCHCH2CHCHCH])(EtCp)* has a ring that lies on the slab, and holds its Rh by only one carbon, so it's well on the way to splitting. Rh(EtCp)* has a ring that lies on the slab, and holds its Rh by only one carbon, so it's well on the way to splitting. ", "rev-vdW-DF2": 0.83, "r²SCAN+rVV10": 0.85, "optB88-vdW": 0.76, "RPBE": 0.68}], "agreement": {"margin": 0.05, "all methods but RPBE": {"on_each_member's_sign": {"agree": 3, "disagree": 0}, "on_each_pair's_order": {"agree": 3, "disagree": 0}}, "all methods": {"on_each_member's_sign": {"agree": 3, "disagree": 0}, "on_each_pair's_order": {"agree": 2, "disagree": 1}}, "r²SCAN+rVV10 against rev-vdW-DF2": {"on_each_member's_sign": {"agree": 3, "disagree": 0}, "on_each_pair's_order": {"agree": 3, "disagree": 0}, "mean_difference": -0.0233, "mean_absolute_difference_as_percent_of_the_mean_size": 6.1, "mean_absolute_difference_in_changes_between_members_as_percent_of_their_mean_size": 32.5}, "optB88-vdW against rev-vdW-DF2": {"on_each_member's_sign": {"agree": 3, "disagree": 0}, "on_each_pair's_order": {"agree": 3, "disagree": 0}, "mean_difference": -0.0333, "mean_absolute_difference_as_percent_of_the_mean_size": 5.7, "mean_absolute_difference_in_changes_between_members_as_percent_of_their_mean_size": 22.5}, "RPBE against rev-vdW-DF2": {"on_each_member's_sign": {"agree": 3, "disagree": 0}, "on_each_pair's_order": {"agree": 2, "disagree": 1}, "mean_difference": 0.163, "mean_absolute_difference_as_percent_of_the_mean_size": 32.2, "mean_absolute_difference_in_changes_between_members_as_percent_of_their_mean_size": 152.5}}}]}